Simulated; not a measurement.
{"fragment": "CHCHC", "formula": "C3H2", "face": "HfSi(210)", "about": "Part of a network of reactions for the thermal atomic layer deposition of HfSi on itself. The slab was cut from the crystal at rev-vdW-DF2's lattice (a = 6.878, b = 3.778, c = 5.234 Å), and is 6.0 Å thick, with its lowest 42% of atoms held and Si outermost. In rev-vdW-DF2 it had the lowest surface energy of 39 endings of 9 low-index faces that aren't polar, each in its smallest cell, at chemical potentials midway between those of the film's equilibria with its two neighbouring solids. In rev-vdW-DF2's tests of this slab with Cl, CO and an adatom, a finer k-mesh than the energies' moved an energy of adsorption by up to 0.004 eV (0.2%), a wider cell (where the site was the same) by 0.009 eV (0.5%), and more held layers by 0.07 eV (4.1%), where the percentages are of those energies' mean size.", "method": "Plane-wave PAW DFT. rev-vdW-DF2 made the structures and vibrations, from starts that learned potentials proposed, and r²SCAN+rVV10, optB88-vdW and RPBE are single points on those structures. optB88-vdW is close kin to rev-vdW-DF2, so their agreement shows little, and RPBE has no dispersion, so it binds large fragments too weakly. A star marks what is adsorbed. Each fragment is alone in its cell on a clean face, where a film that grows is crowded and rough. Energies are electronic, with no zero-point energy unless they say so. The slab is Hf24Si24, with its lowest 20 atoms held, in a cell of 1.07 nm² by 22.5 Å, with a dipole correction. Its k-mesh is 2×2 shifted for structures and 3×3 for energies, which are extrapolated from a Gaussian smearing of 0.2 eV. Each energy had a search for lower electronic states. rev-vdW-DF2's also tested for a magnet, and the other methods have spin only where it found one. Free molecules and solids were relaxed in rev-vdW-DF2 too, in cells and meshes of their own, and each method has one cutoff for them and the slab. Atoms count as bonded within 1.22 times the sum of their covalent radii plus 0.1 Å, and hollows of different stacking aren't told apart. Wavenumbers are with the slab held still, so by the reduced mass the stretch of a bond to one of its atoms is too low, by up to about half where that atom is much the lighter.", "search": "The learned potential PET-MAD relaxed 112 starts, which were made by docking it at random sites. It then tried 64 changes to the lowest. Another learned potential relaxed 144 more starts. DFT relaxed 4 of the proposed structures.", "known_errors": ["Against 9 binding energies of H, O and small molecules on Ru, Rh and Ir, derived from measurements, the mean absolute error was 0.33 eV (29% of the mean size) in rev-vdW-DF2, 0.49 (43%) in r²SCAN+rVV10, 0.33 (29%) in optB88-vdW and 0.29 (25%) in RPBE. In rev-vdW-DF2, all of them were too strong. RPBE's error is mostly that of NH₃ and two alkanes, which it binds too weakly or not at all. In rev-vdW-DF2, 7 differences between them of over 0.2 eV (0.61 on average) were 25% off, and 100% had the right sign. So rev-vdW-DF2 missed our pass mark (0.2 eV and 25%, with differences under 50% off and 85% right in sign). Trends between faces are barely tested. No measured case had a halogen, a precursor or a large ligand, or was on Mo or a compound.", "A random 75 early fragments were searched again, about three times as hard and from another seed. In rev-vdW-DF2 that found a state over 0.1 eV lower (3% of a mean formation energy) in 6 of them, by at most 0.8 eV. The larger ones among them had had about 50 to 65 starts on PET-MAD, where later ones have 112."], "first_starts_that_became_something_else_on_PET-MAD": {"cyclo[CCHCH]*": 8, "CHCCH*": 1}, "formation_energy_eV": {"reaction": "3 CH4(g) → CHCHC* + 5 H2(g)", "rev-vdW-DF2": 3.23, "r²SCAN+rVV10": 3.67, "optB88-vdW": 3.24, "RPBE": 4.37, "range": "1.14 eV, 31% of their mean size (0.44 eV without RPBE)", "signs": "agree"}, "in_rev-vdW-DF2": {"bonded": "C to 2 Hf and 1 Si (×2); C to 1 Hf", "bonds_to_the_slab_Å": {"C1–Si(s)": [1.98], "C1–Hf(s)": [2.15, 2.36], "C2–Hf(s)": [2.43], "C4–Si(s)": [1.92], "C4–Hf(s)": [2.44, 2.46]}, "own_bonds_Å": {"C1–C2": 1.4, "C2–H3": 1.1, "C2–C4": 1.45, "C4–H5": 1.11}, "bader_charge_e": -2.34, "bader_charges_e": {"C1": -1.22, "C2": -0.11, "H3": 0.04, "C4": -1.05, "H5": -0.0}, "work_function_eV": {"clean": 4.4, "with_it": 4.26}, "d_band_centre_of_the_bonded_atoms_when_clean_eV": 1.4, "largest_move_of_a_slab_atom_Å": 0.29, "wavenumbers_cm-1": "261 312 350 391 457 468 649 731 839 1028 1164 1198 1340 2839 2987", "poses_and_their_eV_above_it_on_the_structures_mesh": [["C to 2 Hf and 1 Si (×2); C to 1 Hf", 0.0], ["C to 2 Hf and 1 Si; C to 1 Hf; C to 1 Hf and 1 Si", 0.1], ["C to 2 Hf and 1 Si; C to 1 Hf; C to 2 Hf", 0.2], ["C to 2 Hf and 1 Si; C to 1 Hf; C to 2 Hf", 0.24]], "structure_Å": "C1 0.00 0.00 0.73; C2 -1.18 -0.15 1.47; H3 -1.17 -0.79 2.37; C4 -2.44 0.40 1.04; H5 -3.28 0.23 1.75; Si(s) 0.05 1.36 -0.72; Hf(s) -1.54 -0.93 -0.80; Hf(s) 1.76 -0.68 -0.31; Hf(s) -4.43 0.47 -0.41; Si(s) -2.26 2.04 0.06"}, "run_times": ["a search for a fragment's poses with the learned potential PET-MAD (53 atoms): 312 s on 16 vCPUs (Intel Xeon).", "relaxations with a learned potential, and not DFT (53 atoms): 13 s on one shared H100.", "rev-vdW-DF2 relaxation of a slab, 5 runs (48 to 53 atoms): 55 to 175 s each on 16 vCPUs (AMD EPYC, Intel Xeon).", "rev-vdW-DF2 single point on a slab, with a search for lower electronic states, 4 runs (48 to 53 atoms): 25 to 248 s each on 16 vCPUs (AMD EPYC, Intel Xeon).", "r²SCAN+rVV10 single point on a slab, with a search for lower electronic states, 2 runs (48 to 53 atoms): 90 to 147 s each on 16 vCPUs (AMD EPYC).", "optB88-vdW single point on a slab, with a search for lower electronic states, 2 runs (48 to 53 atoms): 43 to 50 s each on 16 vCPUs (AMD EPYC).", "RPBE single point on a slab, with a search for lower electronic states, 2 runs (48 to 53 atoms): 24 to 31 s each on 16 vCPUs (AMD EPYC).", "rev-vdW-DF2 force constants of an adsorbate by finite differences in the DFT code (53 atoms): 359 s on 16 vCPUs (AMD EPYC)."]}